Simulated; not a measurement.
{"step": "Mo(acac)2* + O* → Mo(acac)* + CH3C(O)2CHC(CH3)O*", "abbreviations": {"acac": "acetylacetonate, C5H7O2"}, "face": "Mo(321)", "about": "Part of a network of reactions for the thermal atomic layer deposition of Mo on itself. The slab was cut from the crystal at rev-vdW-DF2's lattice (a = 3.149 Å), and is 8.2 Å thick, with its lowest 45% of atoms held. It has narrow (110) terraces, between close-packed steps. In rev-vdW-DF2's tests of this slab with Cl, CO and an adatom, a finer k-mesh than the energies' moved an energy of adsorption by up to 0.02 eV (0.9%), a wider cell (where the site was the same) by 0.010 eV (0.5%), and more held layers by 0.007 eV (0.4%), where the percentages are of those energies' mean size.", "method": "Plane-wave PAW DFT in our DFT code. rev-vdW-DF2 made the structures and vibrations, from starts that learned potentials proposed, and r²SCAN+rVV10, optB88-vdW and RPBE are single points on those structures. optB88-vdW is close kin to rev-vdW-DF2, so their agreement shows little, and RPBE has no dispersion, so it binds large fragments too weakly. A star marks what is adsorbed. Each fragment is alone in its cell on a clean face, where a film that grows is crowded and rough. Energies are electronic, with no zero-point energy unless they say so. The slab is Mo99, with its lowest 45 atoms held, in a cell of 1.67 nm² by 27.5 Å, with a dipole correction. Its k-mesh is 2×2 shifted for structures and 2×2 shifted for energies, which are extrapolated from a Gaussian smearing of 0.2 eV. Each energy had a search for lower electronic states. rev-vdW-DF2's also tested for a magnet, and the other methods have spin only where it found one. Wavenumbers are with the slab held still, so by the reduced mass the stretch of a bond to one of its atoms is too low, by up to about half where that atom is much the lighter. Reactants and products are each at their lowest found, and apart, from runs that aren't among those timed here. Atoms count as bonded within 1.22 times the sum of their covalent radii plus 0.1 Å, and hollows of different stacking aren't told apart.", "search": "The learned potential PET-MAD began 64 scans, and refined the lowest. Another learned potential climbed from 32 copies of the lowest tops. DFT tried 2 of the lowest paths, and a lower one may exist. Moves between sites and conformers are taken to be faster than the step. One calculator jumped between all these structures, which is the likely cause of any warning on its trajectory's energy.", "known_errors": ["Against 15 barriers of small molecules on Ru, Rh, Ir and NiAl, derived from measurements (three are those of functionals that match molecular beams, one of them RPBE), the mean absolute error was 0.41 eV (46% of the mean size) in rev-vdW-DF2, 0.50 (55%) in r²SCAN+rVV10, 0.35 (39%) in optB88-vdW and 0.16 (18%) in RPBE. On average rev-vdW-DF2 put the 7 from the gas 0.56 eV (77%) too low, the 5 splittings on the surface 0.29 eV (31%) too low and the 3 recombinations 0.28 eV (22%) too high. In rev-vdW-DF2, 29 differences between them of over 0.2 eV (0.87 on average) were 58% off, and 86% had the right sign. So rev-vdW-DF2 missed our pass mark (0.2 eV and 25%, with differences under 50% off and 85% right in sign). RPBE met it. Trends between faces are barely tested. No measured case had a halogen, a precursor or a large ligand, or was on Mo or a silicide.", "In all 26 whole reactions that were checked against tabulated enthalpies (of metal halides, carbonyls and RuO₄), all four methods put the way from the gaseous precursor to the film too far uphill, by a mean 1.6 to 1.9 eV a molecule (47% to 57% of the mean size). Their spread doesn't show this error, and how it's shared among the steps is unknown.", "A random 162 steps were searched again on PET-MAD alone, about three times as hard and from another seed. In rev-vdW-DF2 its top was over 0.1 eV lower (about 14% of a typical barrier) in 24, and that much higher in 11. Only 10 of the lower ones were converged saddles that lead to the products, and those were at most 0.5 eV lower.", "As a test of the program alone, VASP made r²SCAN+rVV10 single points on the same structures for 1099 steps of smaller fragments without spin. Its barriers differed from our DFT code's by a mean 0.004 eV (0.6% of their mean size), and by at most 0.03."], "outcome": "On the lowest proposed path DFT couldn't converge this step's saddle, so the barrier is only an estimate, which may be too high or too low. The top is no stationary point: DFT relaxed it with its reacting coordinates held where PET-MAD's path was highest, and with springs on any other bond within the adsorbate that was about to part. Its distances from the slab were held too, as a first relaxation slid away from that point or was otherwise unsound. ", "reaction_energy_eV": {"rev-vdW-DF2": 0.89, "r²SCAN+rVV10": 0.88, "optB88-vdW": 0.85, "RPBE": 0.61, "range": "0.28 eV, 35% of their mean size (0.04 eV without RPBE)", "signs": "agree"}, "in_rev-vdW-DF2": {"apart": {"Mo(acac)2*": "Mo to 6 Mo; C to 1 Mo (×5); O to 2 Mo (×2); O to 1 Mo; O to 3 Mo", "O*": "O to 3 Mo", "Mo(acac)*": "Mo to 6 Mo; C to 1 Mo (×2); O to 3 Mo (×2)", "CH3C(O)2CHC(CH3)O*": "O to 2 Mo (×3)"}, "at_the_top": {"bonds_to_the_slab_Å": {"Mo1–Mo(s)": [2.36, 2.5, 2.53, 3.01, 3.21], "C6–Mo(s)": [2.68], "O7–Mo(s)": [2.24, 2.24], "C8–Mo(s)": [2.33], "C10–Mo(s)": [2.3, 2.48], "C11–Mo(s)": [2.63], "O15–Mo(s)": [2.24, 2.25], "C20–Mo(s)": [2.36], "O21–Mo(s)": [2.17, 2.24], "C22–Mo(s)": [2.64], "C24–Mo(s)": [2.15], "O29–Mo(s)": [2.12], "O30–Mo(s)": [1.98, 2.04, 2.09]}, "own_bonds_Å": {"C2–C6": 1.5, "Mo1–O7": 2.34, "C6–O7": 1.38, "C6–C8": 1.4, "C8–C10": 1.46, "C10–C11": 1.52, "Mo1–O15": 2.41, "C10–O15": 1.45, "C16–C20": 1.51, "C20–O21": 1.38, "C20–C22": 1.4, "C22–C24": 1.45, "C24–C25": 1.52, "Mo1–O29": 2.41, "C24–O29": 1.39}, "bader_charge_e": -3.49, "bader_charges_e": {"Mo1": 0.66, "C2": 0.02, "C6": 0.41, "O7": -1.14, "C8": -0.17, "C10": 0.14, "C11": -0.03, "O15": -1.08, "C16": 0.01, "C20": 0.41, "O21": -1.11, "C22": -0.1, "C24": 0.39, "C25": 0.03, "O29": -1.08, "O30": -1.07}, "work_function_eV": {"clean": 4.46, "with_it": 3.65}, "d_band_centre_of_the_bonded_atoms_when_clean_eV": -0.19, "largest_move_of_a_slab_atom_Å": 0.42}}, "notes": ["Whatever has over nine atoms other than H is in a wider cell than the rest. Each energy is taken against its own cell's clean slab."], "run_times": ["a search for a fragment's poses with the learned potential PET-MAD (128 atoms): 1,627 s on 16 vCPUs (AMD EPYC).", "a search for a step's saddles with the learned potential PET-MAD (129 atoms): 8,238 s on 16 vCPUs (Intel Xeon).", "rev-vdW-DF2 search for a saddle and its ends in our DFT code, with the learned potential PET-MAD choosing the steps (129 atoms): 8,044 s on 16 vCPUs (AMD EPYC).", "rev-vdW-DF2 relaxation of a slab in our DFT code (99 atoms): 82 s on 16 vCPUs (AMD EPYC).", "rev-vdW-DF2 single point on a slab in our DFT code, with a search for lower electronic states, 3 runs (99 to 129 atoms): 55 to 1,805 s each on 16 vCPUs (AMD EPYC, Intel Xeon).", "r²SCAN+rVV10 single point on a slab in our DFT code, with a search for lower electronic states, 2 runs (99 to 129 atoms): 239 to 502 s each on 16 vCPUs (AMD EPYC).", "optB88-vdW single point on a slab in our DFT code, with a search for lower electronic states, 2 runs (99 to 129 atoms): 88 to 105 s each on 16 vCPUs (AMD EPYC).", "RPBE single point on a slab in our DFT code, with a search for lower electronic states, 2 runs (99 to 129 atoms): 40 to 76 s each on 16 vCPUs (AMD EPYC).", "searches for saddles and their ends with a learned potential, and not DFT (129 atoms): 37 s on one shared H100.", "rev-vdW-DF2 relaxation of a held top in our DFT code, with the learned potential PET-MAD choosing the steps (129 atoms): 846 s on 16 vCPUs (AMD EPYC).", "rev-vdW-DF2 force constants of an adsorbate by finite differences in our DFT code, 5 runs (129 atoms): 1,864 to 6,242 s each on 16 vCPUs (AMD EPYC, Intel Xeon)."]}